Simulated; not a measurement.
{"film": "amorphous SiO₂ of low density", "gas": "He", "method": "Plane-wave PAW DFT in VASP 6.6.1, at Γ, in fixed periodic cells with one neutral molecule or atom of the gas. The learned potential PET-MAD-S 1.6, with D3, proposed the sites and paths, and chose the optimiser's steps. Any structure here was then relaxed on r²SCAN+rVV10's own forces, with a cutoff of 400 eV and VASP's standard PAW datasets for most non-metals. Those settings also gave the vibrations, and leave multiple bonds such as N₂'s about 1% too long. Energies are single points at those structures, with more accurate datasets and a cutoff of 600 eV, in r²SCAN+rVV10, rev-vdW-DF2, PBE0-D3(BJ) and r²SCAN. The last lacks long-range dispersion, and any of them may prefer another site or path than the first's. Spin is assumed to be absent. Energies have no zero-point or thermal term, unless they say so.", "cells": "The film is modelled by 5 periodic cells, with no surface, which were chosen from 12 for a low energy and a wide gap. Each was built from chosen groups, with no dangling bond, by Wooten, Winer and Weaire's bond switching on our own rough springs, at a chosen 1.8 g/cm³, so its chemistry is assumed, and a deposited film has more defects. The learned potential PET-MAD-S 1.6 then relaxed each, with or without a brief anneal, and kept whichever of 60 or more local disturbances lowered it, and r²SCAN+rVV10 relaxed it to zero stress. This case tried 5 of them, with their atoms relaxed again in VASP.", "check_against_measurements": "This case has no verdict of its own. r²SCAN+rVV10's medians, with zero-point energy, were compared with measurements by marks that were set beforehand. For He, Ne, H₂, O₂, Ar and N₂ in plain, melt-quenched amorphous SiO₂ they're 0.07 eV from silica glass's heats of solution on average, and five bind too strongly. That passes the mark of 0.1 eV, but is 64% of their mean size, so it shows little more than that they're small. SiO₂ of ordinary density that was built by bond switching does the same.", "known_errors": "These are in r²SCAN+rVV10, with percentages of the values' mean size. A case's cells scatter by 0.12 eV (33%) on average, as a standard deviation, so a median of five is itself rough. In cells of 22 films, nearly all of light elements, eight k-points, relaxing at the final settings, or single points in a second code (our DFT code) each moved the value by at most 0.006 eV (under 2%) on average, as did eight copies of the cell with one molecule, in the learned potential. A harder search from another seed found a site more than 0.05 eV lower in 1 of 30 cells, by 0.38 eV (57% of that one).", "film_alone": {"atoms_in_a_cell": {"Si": 36, "O": 72}, "density_g_per_cm3": 1.95, "median_gap_at_Γ_eV": {"r²SCAN+rVV10": 6.31, "rev-vdW-DF2": 5.48, "PBE0-D3(BJ)": 8.24, "r²SCAN": 6.42}}, "definitions": "A cell's energy of solution is that of moving one molecule or atom from the vacuum to the lowest site found in that cell, and is negative where it binds. The gas has to stay whole, with no new covalent bond, though it may bind to a metal's ion, and H₂O, NH₃, HF and H₂ to any cation. The potential relaxed it from dozens of starts in each cell, and r²SCAN+rVV10 from the lowest few of those. A real film also has rare sites that cells so small lack, which could hold the first of a gas more tightly. The gas's vibrations are harmonic, with the film held. One whose force constant is negative or under 0.05 eV/Å² is listed as soft, and is raised to that wherever it's used. The film's strain energy is that of its atoms as they stand, with the gas taken away, minus the relaxed film's. Two of the film's atoms count as bonded up to 0.33 Å beyond their covalent radii's sum, but not a metal to a metal, Si or Ge, nor two cations that only share an edge. A bond is listed as broken or made only if their distance also changes by more than 0.5 Å.", "cells_with_a_value": 5, "median_energy_of_solution_eV": {"r²SCAN+rVV10": -0.04, "rev-vdW-DF2": -0.05, "PBE0-D3(BJ)": -0.05, "r²SCAN": -0.01}, "methods_with_dispersion_agree": {"on_the_sign": true, "spread_eV": 0.01}, "r²SCAN+rVV10's_median_with_the_gas's_zero-point_energy_eV": -0.03, "by_cell": {"cell 1": {"energy_above_the_free_gas_eV": {"r²SCAN+rVV10": -0.04, "rev-vdW-DF2": -0.05, "PBE0-D3(BJ)": -0.05, "r²SCAN": -0.01}, "r²SCAN+rVV10": {"zero-point_energy_above_the_free_gas's_eV": 0.01, "gas's_wavenumbers_per_cm": ["soft", "soft", 70], "nearest_contacts_Å": "He···O 3.17, He···O 3.23, He···O 3.45, He···O 3.51, He···O 3.54, He···O 3.56", "gas's_Bader_charge": 0.0, "from_its_centre_to_the_untouched_film's_nearest_atom_Å": 3.17, "film's_largest_move_Å": "O 0.02", "film's_strain_energy_eV": 0.0, "film's_bonds_changed": "none", "film's_atoms_within_4_Å_of_that_centre": "O 2.66 -1.40 -1.00; O -1.38 -0.16 2.92; O -0.17 -2.41 2.45; O 2.97 1.87 0.04; O 2.60 0.52 2.35; O 0.01 2.85 2.13; O 2.17 -2.63 1.31; Si 2.50 -1.14 -2.60; O 2.43 0.45 -2.92; Si -0.43 -1.29 3.58; O 1.21 -1.87 -3.22; O -3.65 -0.16 1.53"}}, "cell 2": {"energy_above_the_free_gas_eV": {"r²SCAN+rVV10": -0.03, "rev-vdW-DF2": -0.04, "PBE0-D3(BJ)": -0.04, "r²SCAN": 0.0}, "r²SCAN+rVV10": {"zero-point_energy_above_the_free_gas's_eV": 0.01, "gas's_wavenumbers_per_cm": ["soft", 70, 100], "nearest_contacts_Å": "He···O 3.09, He···O 3.09, He···O 3.17, He···O 3.22, He···O 3.38, He···Si 3.44", "gas's_Bader_charge": 0.0, "from_its_centre_to_the_untouched_film's_nearest_atom_Å": 3.08, "film's_largest_move_Å": "O 0.01", "film's_strain_energy_eV": 0.0, "film's_bonds_changed": "none", "film's_atoms_within_4_Å_of_that_centre": "O -2.48 1.71 0.68; O 1.59 -2.07 -1.65; O -1.03 -1.87 -2.34; O 2.10 1.68 1.77; O 2.61 2.02 -0.75; Si 0.20 -2.84 -1.92; O -1.16 3.25 -0.92; Si 3.22 1.44 0.62; O 3.56 -0.12 0.58; O -3.59 -0.77 1.15; O -0.31 -3.81 -0.74"}}, "cell 3": {"energy_above_the_free_gas_eV": {"r²SCAN+rVV10": -0.03, "rev-vdW-DF2": -0.05, "PBE0-D3(BJ)": -0.05, "r²SCAN": 0.0}, "r²SCAN+rVV10": {"zero-point_energy_above_the_free_gas's_eV": 0.01, "gas's_wavenumbers_per_cm": ["soft", "soft", 110], "nearest_contacts_Å": "He···O 3.04, He···O 3.10, He···O 3.19, He···O 3.20, He···O 3.29, He···O 3.46", "gas's_Bader_charge": -0.01, "from_its_centre_to_the_untouched_film's_nearest_atom_Å": 3.04, "film's_largest_move_Å": "O 0.01", "film's_strain_energy_eV": 0.0, "film's_bonds_changed": "none", "film's_atoms_within_4_Å_of_that_centre": "O -2.64 0.73 -1.33; O 3.05 0.50 -0.28; O 1.92 1.86 1.73; O 0.37 -2.30 2.20; O -1.70 -1.42 -2.44; O -1.12 -0.35 3.25; Si 3.02 1.89 0.55; Si -2.32 0.04 -2.77; Si 0.22 -1.22 3.39; O 1.45 -0.19 3.34; O -1.16 3.14 1.69; O 2.81 -1.63 -1.86; Si 3.33 -0.09 -1.76; Si 1.54 1.43 3.24; O 2.51 0.76 -2.90; O -1.27 0.89 -3.68"}}, "cell 4": {"energy_above_the_free_gas_eV": {"r²SCAN+rVV10": -0.04, "rev-vdW-DF2": -0.04, "PBE0-D3(BJ)": -0.06, "r²SCAN": -0.01}, "r²SCAN+rVV10": {"zero-point_energy_above_the_free_gas's_eV": 0.01, "gas's_wavenumbers_per_cm": ["soft", 70, 90], "nearest_contacts_Å": "He···O 3.10, He···O 3.13, He···O 3.20, He···O 3.27, He···O 3.37, He···O 3.40", "gas's_Bader_charge": -0.01, "from_its_centre_to_the_untouched_film's_nearest_atom_Å": 3.09, "film's_largest_move_Å": "O 0.02", "film's_strain_energy_eV": 0.0, "film's_bonds_changed": "none", "film's_atoms_within_4_Å_of_that_centre": "O -0.54 3.03 -0.35; O -1.83 -2.53 -0.10; O -1.77 -1.26 -2.35; O -0.62 1.12 -3.00; O 1.45 2.41 -1.85; O -1.73 0.15 2.92; O 0.34 -1.57 3.00; O -2.37 2.21 1.29; O 1.74 0.06 -3.07; Si 0.97 1.48 -3.08; Si -2.75 -2.02 -1.30; Si -1.92 0.16 -3.14; Si 0.89 3.55 -0.86; O 0.08 -3.59 1.27; Si -0.48 -0.43 3.80; Si -1.87 3.48 0.43"}}, "cell 5": {"energy_above_the_free_gas_eV": {"r²SCAN+rVV10": -0.04, "rev-vdW-DF2": -0.05, "PBE0-D3(BJ)": -0.05, "r²SCAN": -0.01}, "r²SCAN+rVV10": {"zero-point_energy_above_the_free_gas's_eV": 0.01, "gas's_wavenumbers_per_cm": ["soft", "soft", 120], "nearest_contacts_Å": "He···O 3.12, He···O 3.15, He···O 3.15, He···O 3.17, He···O 3.24, He···O 3.37", "gas's_Bader_charge": -0.01, "from_its_centre_to_the_untouched_film's_nearest_atom_Å": 3.11, "film's_largest_move_Å": "O 0.01", "film's_strain_energy_eV": 0.0, "film's_bonds_changed": "none", "film's_atoms_within_4_Å_of_that_centre": "O -0.94 -2.61 1.42; O -0.29 3.04 -0.79; O 1.05 -1.35 2.65; O 2.16 1.90 -1.33; O 0.17 0.19 -3.23; O -2.08 -2.50 -0.89; O -3.01 -0.98 1.19; O -1.34 -0.42 3.08; O 0.00 -2.37 -2.46; Si -2.36 -2.39 0.70; Si 0.48 -2.78 2.14; O 0.64 1.19 3.28; O 2.53 1.98 1.53; Si 0.17 -0.31 3.55; Si 1.08 3.07 -1.68; Si 0.49 -1.36 -3.61; Si -0.98 -3.38 -1.70; Si -2.89 -0.40 2.71; O 1.54 -3.50 1.14"}}}, "run_times": ["r²SCAN+rVV10 relaxation and vibrations of the free gas, in VASP (1 atoms): 45 s on 16 vCPUs (AMD EPYC).", "single points in r²SCAN+rVV10, then rev-vdW-DF2, then r²SCAN, then PBE0-D3(BJ), in VASP, 16 runs (1 to 109 atoms): 185 to 2,190 s each on 16 vCPUs (AMD EPYC, Intel Xeon).", "r²SCAN+rVV10 relaxation of the film alone, in VASP, 5 runs (108 atoms): 182 to 556 s each on 16 vCPUs (AMD EPYC, Intel Xeon).", "the search for sites and paths with the learned potential PET-MAD-S 1.6, 5 runs (109 atoms): 820 to 1,536 s each on 16 vCPUs (AMD EPYC).", "r²SCAN+rVV10 relaxation of the gas at a site, in VASP, 20 runs (109 atoms): 150 to 745 s each on 16 vCPUs (AMD EPYC, Intel Xeon).", "r²SCAN+rVV10 search for the saddle at a top, in VASP, 45 runs (109 atoms): 325 to 1,555 s each on 16 vCPUs (AMD EPYC, Intel Xeon).", "r²SCAN+rVV10 relaxations from both sides of the highest top, in VASP, 5 runs (109 atoms): 725 to 1,760 s each on 16 vCPUs (AMD EPYC, Intel Xeon).", "single points in r²SCAN+rVV10, in VASP, 10 runs (108 atoms): 232 to 403 s each on 16 vCPUs (AMD EPYC, Intel Xeon).", "r²SCAN+rVV10 vibrations of the gas in the held film, in VASP, 10 runs (109 atoms): 309 to 614 s each on 16 vCPUs (AMD EPYC, Intel Xeon)."]}